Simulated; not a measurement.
{"material": "amorphous Al₀.₈Ga₀.₂O₁.₅ on 4H-SiC", "family": "amorphous insulators on GaN and silicon carbide", "design": {"channel": "4H-SiC", "host": "Al", "guest": "Ga", "share": 0.2, "nitrogen": 0}, "what": "one periodic stack of amorphous Al₀.₈Ga₀.₂O₁.₅ and 4H-SiC(0001), with two interfaces", "formula": "Al37Ga9C120H24O81Si120", "method": "Quenched from the melt with the learned potential PET-MAD, and partly relaxed in r²SCAN with the channel's inner planes held. The barriers use this stack's line-up, HSE06 edges for the channel, and dielectric-dependent PBE0 edges for the vibrating glass. The channel is two mirrored halves, whose backs are capped with hydrogen and face each other across a gap.", "check_against_measurements": {"summary": "Barriers for holes were compared with 18 photoemission values from three groups, mostly of simple oxides on GaN. A change of insulator within one group's values was 0.63 eV off, against 1.03 eV for predicting no change, but among the metal oxides alone it was hardly better than predicting no change. Barriers for electrons failed the same check (1.6 eV off, no better than no change), and oxynitrides, the interface's own dipole and the other properties are unchecked.", "properties": {"barrier for holes": {"bar": "missed, with an error in a change of 0.63 eV, where 0.5 was allowed and predicting no change gives 1.03", "least_change_taken_as_resolved": "0.65 eV"}}, "failed": {"barrier for electrons": "an error in a change of 1.63 eV, against a bar of 0.50 and 1.60 for predicting no change"}}, "known_limit": "Against 12 measured cases on GaN and SiC, ten of this method's conduction edges were within about 0.8 eV, as often high as low. MgO's was about 3 eV too low, and that of an oxide of Al and Ti 1.5 eV too high. So a change in the barrier for electrons between insulators was no better than predicting none.", "caveats": ["By our own rule, a cell is partly crystallised if its cations' strongest Bragg peak is over half a perfect crystal's. Glassy ones have 0.15 to 0.4 of it, and some lie between.", "The hybrid's gaps of these glasses can miss those of real films by about 2 eV either way. Silica's is 9.9 eV against a measured 8.9 (Afanas'ev and Stesmans, 2000), and MgO's barriers on GaN are 2.3 eV for holes and 0.1 for electrons, against a measured 1.2 and 2.8 (Supardan and colleagues, 2019)."], "against_photoemission": "This very pair wasn't compared. In the check's Al₂O₃ on 4H-SiC, the insulator's conduction edge over the channel's valence edge is 0.82 eV below one group's measured value, and the barrier for holes is 0.71 eV above one group's measured value. This design may miss by another amount.", "quench_ps": 13.8, "partly_crystallised": false, "strongest_bragg_peak_of_the_cations": 0.239, "barriers_ev": {"electrons": 0.612, "holes": 2.852}, "r2scan_gap_at_one_k_point_ev": 2.693, "largest_force_left_ev_angstrom": 0.076, "structure_from_learned_potential": {"lattice_angstrom": [[9.228, 5.328, 0.0], [-9.228, 5.328, 0.0], [0.0, 0.0, 44.417]], "sites_fractional": [["Si", 0.994, 0.5025, 0.6179], ["Si", 0.1637, 0.8341, 0.617], ["Si", 0.0013, 0.0032, 0.6175], ["Si", 0.1655, 0.3329, 0.6177], ["Si", 0.3283, 0.6648, 0.615], ["Si", 0.3301, 0.1688, 0.6177], ["Si", 0.4964, 0.4981, 0.6154], ["Si", 0.6631, 0.8303, 0.6185], ["Si", 0.4974, 0.0018, 0.6167], ["Si", 0.6641, 0.335, 0.6162], ["Si", 0.8313, 0.6694, 0.6155], ["Si", 0.8303, 0.1679, 0.6182], ["C", 0.1625, 0.6665, 0.6026], ["C", 0.33, 0.0021, 0.6032], ["C", 0.166, 0.1695, 0.6026], ["C", 0.3304, 0.4988, 0.6023], ["C", 0.4978, 0.8329, 0.6035], ["C", 0.4973, 0.3323, 0.6025], ["C", 0.6632, 0.6659, 0.6026], ["C", 0.8303, 0.9994, 0.6043], ["C", 0.6654, 0.1689, 0.6029], ["C", 0.8301, 0.5011, 0.6023], ["C", 0.9981, 0.835, 0.6027], ["C", 0.9996, 0.336, 0.6045], ["Si", 0.1656, 0.6665, 0.5602], ["Si", 0.3325, 0.0006, 0.5606], ["Si", 0.1666, 0.1673, 0.5603], ["Si", 0.3324, 0.4993, 0.5599], ["Si", 0.5, 0.8335, 0.5606], ["Si", 0.4994, 0.3327, 0.5601], ["Si", 0.6661, 0.6668, 0.5601], ["Si", 0.8326, 0.9998, 0.5611], ["Si", 0.6666, 0.1671, 0.5605], ["Si", 0.8329, 0.5, 0.56], ["Si", 0.9999, 0.8339, 0.5603], ["Si", 0.0002, 0.3338, 0.561], ["C", 0.1667, 0.5, 0.5462], ["C", 0.3333, 0.8333, 0.5462], ["C", 0.1667, 1.0, 0.5462], ["C", 0.3333, 0.3333, 0.5462], ["C", 0.5, 0.6667, 0.5462], ["C", 0.5, 0.1667, 0.5462], ["C", 0.6667, 0.5, 0.5462], ["C", 0.8333, 0.8333, 0.5462], ["C", 0.6667, 1.0, 0.5462], ["C", 0.8333, 0.3333, 0.5462], ["C", 0.0, 0.6667, 0.5462], ["C", 0.0, 0.1667, 0.5462], ["Si", 0.1667, 0.5, 0.5036], ["Si", 0.3333, 0.8333, 0.5036], ["Si", 0.1667, 1.0, 0.5036], ["Si", 0.3333, 0.3333, 0.5036], ["Si", 0.5, 0.6667, 0.5036], ["Si", 0.5, 0.1667, 0.5036], ["Si", 0.6667, 0.5, 0.5036], ["Si", 0.8333, 0.8333, 0.5036], ["Si", 0.6667, 1.0, 0.5036], ["Si", 0.8333, 0.3333, 0.5036], ["Si", 0.0, 0.6667, 0.5036], ["Si", 0.0, 0.1667, 0.5036], ["C", 0.1667, 0.6667, 0.4894], ["C", 0.3333, 0.0, 0.4894], ["C", 0.1667, 0.1667, 0.4894], ["C", 0.3333, 0.5, 0.4894], ["C", 0.5, 0.8333, 0.4894], ["C", 0.5, 0.3333, 0.4894], ["C", 0.6667, 0.6667, 0.4894], ["C", 0.8333, 0.0, 0.4894], ["C", 0.6667, 0.1667, 0.4894], ["C", 0.8333, 0.5, 0.4894], ["C", 0.0, 0.8333, 0.4894], ["C", 0.0, 0.3333, 0.4894], ["Si", 0.1667, 0.6667, 0.4469], ["Si", 0.3333, 0.0, 0.4469], ["Si", 0.1667, 0.1667, 0.4469], ["Si", 0.3333, 0.5, 0.4469], ["Si", 0.5, 0.8333, 0.4469], ["Si", 0.5, 0.3333, 0.4469], ["Si", 0.6667, 0.6667, 0.4469], ["Si", 0.8333, 0.0, 0.4469], ["Si", 0.6667, 0.1667, 0.4469], ["Si", 0.8333, 0.5, 0.4469], ["Si", 0.0, 0.8333, 0.4469], ["Si", 0.0, 0.3333, 0.4469], ["C", 1.0, 0.5, 0.4329], ["C", 0.1667, 0.8333, 0.4329], ["C", 0.0, 0.0, 0.4329], ["C", 0.1667, 0.3333, 0.4329], ["C", 0.3333, 0.6667, 0.4329], ["C", 0.3333, 0.1667, 0.4329], ["C", 0.5, 0.5, 0.4329], ["C", 0.6667, 0.8333, 0.4329], ["C", 0.5, 1.0, 0.4329], ["C", 0.6667, 0.3333, 0.4329], ["C", 0.8333, 0.6667, 0.4329], ["C", 0.8333, 0.1667, 0.4329], ["Si", 1.0, 0.5, 0.3902], ["Si", 0.1667, 0.8333, 0.3902], ["Si", 0.0, 0.0, 0.3902], ["Si", 0.1667, 0.3333, 0.3902], ["Si", 0.3333, 0.6667, 0.3902], ["Si", 0.3333, 0.1667, 0.3902], ["Si", 0.5, 0.5, 0.3902], ["Si", 0.6667, 0.8333, 0.3902], ["Si", 0.5, 1.0, 0.3902], ["Si", 0.6667, 0.3333, 0.3902], ["Si", 0.8333, 0.6667, 0.3902], ["Si", 0.8333, 0.1667, 0.3902], ["C", 0.1667, 0.6667, 0.376], ["C", 0.3333, 0.0, 0.376], ["C", 0.1667, 0.1667, 0.376], ["C", 0.3333, 0.5, 0.376], ["C", 0.5, 0.8333, 0.376], ["C", 0.5, 0.3333, 0.376], ["C", 0.6667, 0.6667, 0.376], ["C", 0.8333, 0.0, 0.376], ["C", 0.6667, 0.1667, 0.376], ["C", 0.8333, 0.5, 0.376], ["C", 0.0, 0.8333, 0.376], ["C", 0.0, 0.3333, 0.376], ["H", 0.1667, 0.6667, 0.3519], ["H", 0.3333, 0.0, 0.3519], ["H", 0.1667, 0.1667, 0.3519], ["H", 0.3333, 0.5, 0.3519], ["H", 0.5, 0.8333, 0.3519], ["H", 0.5, 0.3333, 0.3519], ["H", 0.6667, 0.6667, 0.3519], ["H", 0.8333, 0.0, 0.3519], ["H", 0.6667, 0.1667, 0.3519], ["H", 0.8333, 0.5, 0.3519], ["H", 0.0, 0.8333, 0.3519], ["H", 0.0, 0.3333, 0.3519], ["Si", 0.9996, 0.4981, 0.0021], ["Si", 0.1678, 0.8392, 0.9981], ["Si", 0.0056, 0.0061, 0.9985], ["Si", 0.1718, 0.3392, 0.001], ["Si", 0.3378, 0.671, 1.0], ["Si", 0.3371, 0.1717, 0.9976], ["Si", 0.498, 0.5023, 0.999], ["Si", 0.6712, 0.8437, 0.9991], ["Si", 0.4972, 0.9986, 0.9991], ["Si", 0.6664, 0.34, 0.9999], ["Si", 0.8397, 0.6745, 0.0004], ["Si", 0.8369, 0.169, 0.0011], ["C", 0.168, 0.67, 0.0126], ["C", 0.3342, 0.0048, 0.0133], ["C", 0.1715, 0.1714, 0.0133], ["C", 0.336, 0.5048, 0.0147], ["C", 0.5026, 0.8363, 0.0146], ["C", 0.4999, 0.3368, 0.0134], ["C", 0.6676, 0.6714, 0.012], ["C", 0.8379, 0.0033, 0.0141], ["C", 0.6672, 0.1702, 0.0125], ["C", 0.8345, 0.5032, 0.0149], ["C", 0.0036, 0.8399, 0.0142], ["C", 0.0028, 0.3346, 0.0154], ["Si", 0.1672, 0.6679, 0.0562], ["Si", 0.3332, 0.0011, 0.056], ["Si", 0.1677, 0.167, 0.0562], ["Si", 0.3341, 0.501, 0.0569], ["Si", 0.5005, 0.8337, 0.0567], ["Si", 0.4994, 0.3334, 0.0563], ["Si", 0.6665, 0.6676, 0.0558], ["Si", 0.8342, 0.0, 0.0566], ["Si", 0.6664, 0.1672, 0.056], ["Si", 0.8333, 0.5004, 0.057], ["Si", 0.001, 0.8349, 0.0564], ["Si", 0.0004, 0.3333, 0.0574], ["C", 0.1667, 0.5, 0.0707], ["C", 0.3333, 0.8333, 0.0707], ["C", 0.1667, 1.0, 0.0707], ["C", 0.3333, 0.3333, 0.0707], ["C", 0.5, 0.6667, 0.0707], ["C", 0.5, 0.1667, 0.0707], ["C", 0.6667, 0.5, 0.0707], ["C", 0.8333, 0.8333, 0.0707], ["C", 0.6667, 1.0, 0.0707], ["C", 0.8333, 0.3333, 0.0707], ["C", 0.0, 0.6667, 0.0707], ["C", 0.0, 0.1667, 0.0707], ["Si", 0.1667, 0.5, 0.1134], ["Si", 0.3333, 0.8333, 0.1134], ["Si", 0.1667, 1.0, 0.1134], ["Si", 0.3333, 0.3333, 0.1134], ["Si", 0.5, 0.6667, 0.1134], ["Si", 0.5, 0.1667, 0.1134], ["Si", 0.6667, 0.5, 0.1134], ["Si", 0.8333, 0.8333, 0.1134], ["Si", 0.6667, 1.0, 0.1134], ["Si", 0.8333, 0.3333, 0.1134], ["Si", 0.0, 0.6667, 0.1134], ["Si", 0.0, 0.1667, 0.1134], ["C", 0.1667, 0.6667, 0.1276], ["C", 0.3333, 0.0, 0.1276], ["C", 0.1667, 0.1667, 0.1276], ["C", 0.3333, 0.5, 0.1276], ["C", 0.5, 0.8333, 0.1276], ["C", 0.5, 0.3333, 0.1276], ["C", 0.6667, 0.6667, 0.1276], ["C", 0.8333, 0.0, 0.1276], ["C", 0.6667, 0.1667, 0.1276], ["C", 0.8333, 0.5, 0.1276], ["C", 0.0, 0.8333, 0.1276], ["C", 0.0, 0.3333, 0.1276], ["Si", 0.1667, 0.6667, 0.1701], ["Si", 0.3333, 0.0, 0.1701], ["Si", 0.1667, 0.1667, 0.1701], ["Si", 0.3333, 0.5, 0.1701], ["Si", 0.5, 0.8333, 0.1701], ["Si", 0.5, 0.3333, 0.1701], ["Si", 0.6667, 0.6667, 0.1701], ["Si", 0.8333, 0.0, 0.1701], ["Si", 0.6667, 0.1667, 0.1701], ["Si", 0.8333, 0.5, 0.1701], ["Si", 0.0, 0.8333, 0.1701], ["Si", 0.0, 0.3333, 0.1701], ["C", 1.0, 0.5, 0.1841], ["C", 0.1667, 0.8333, 0.1841], ["C", 0.0, 0.0, 0.1841], ["C", 0.1667, 0.3333, 0.1841], ["C", 0.3333, 0.6667, 0.1841], ["C", 0.3333, 0.1667, 0.1841], ["C", 0.5, 0.5, 0.1841], ["C", 0.6667, 0.8333, 0.1841], ["C", 0.5, 1.0, 0.1841], ["C", 0.6667, 0.3333, 0.1841], ["C", 0.8333, 0.6667, 0.1841], ["C", 0.8333, 0.1667, 0.1841], ["Si", 1.0, 0.5, 0.2267], ["Si", 0.1667, 0.8333, 0.2267], ["Si", 0.0, 0.0, 0.2267], ["Si", 0.1667, 0.3333, 0.2267], ["Si", 0.3333, 0.6667, 0.2267], ["Si", 0.3333, 0.1667, 0.2267], ["Si", 0.5, 0.5, 0.2267], ["Si", 0.6667, 0.8333, 0.2267], ["Si", 0.5, 1.0, 0.2267], ["Si", 0.6667, 0.3333, 0.2267], ["Si", 0.8333, 0.6667, 0.2267], ["Si", 0.8333, 0.1667, 0.2267], ["C", 0.1667, 0.6667, 0.2409], ["C", 0.3333, 0.0, 0.2409], ["C", 0.1667, 0.1667, 0.2409], ["C", 0.3333, 0.5, 0.2409], ["C", 0.5, 0.8333, 0.2409], ["C", 0.5, 0.3333, 0.2409], ["C", 0.6667, 0.6667, 0.2409], ["C", 0.8333, 0.0, 0.2409], ["C", 0.6667, 0.1667, 0.2409], ["C", 0.8333, 0.5, 0.2409], ["C", 0.0, 0.8333, 0.2409], ["C", 0.0, 0.3333, 0.2409], ["H", 0.1667, 0.6667, 0.265], ["H", 0.3333, 0.0, 0.265], ["H", 0.1667, 0.1667, 0.265], ["H", 0.3333, 0.5, 0.265], ["H", 0.5, 0.8333, 0.265], ["H", 0.5, 0.3333, 0.265], ["H", 0.6667, 0.6667, 0.265], ["H", 0.8333, 0.0, 0.265], ["H", 0.6667, 0.1667, 0.265], ["H", 0.8333, 0.5, 0.265], ["H", 0.0, 0.8333, 0.265], ["H", 0.0, 0.3333, 0.265], ["Al", 0.6782, 0.6796, 0.7747], ["O", 0.8443, 0.0618, 0.8636], ["O", 0.3956, 0.3742, 0.8382], ["Al", 0.5062, 0.8427, 0.9423], ["O", 0.6461, 0.5091, 0.6951], ["O", 0.0313, 0.5518, 0.7634], ["O", 0.3655, 0.7879, 0.7584], ["O", 0.4973, 0.005, 0.6524], ["O", 0.261, 0.5171, 0.7548], ["Al", 0.3205, 0.674, 0.7269], ["O", 0.9303, 0.2047, 0.9147], ["O", 0.6601, 0.5475, 0.9159], ["Al", 0.1116, 0.1849, 0.7823], ["Al", 0.3151, 0.914, 0.7707], ["Al", 0.9819, 0.6749, 0.7799], ["Al", 0.798, 0.6901, 0.8412], ["O", 0.8919, 0.5046, 0.9129], ["O", 0.8254, 0.6653, 0.653], ["O", 0.3009, 0.2723, 0.7674], ["Al", 0.3389, 0.5217, 0.9361], ["Al", 0.2128, 0.8901, 0.8843], ["Ga", 0.3755, 0.4468, 0.7395], ["Al", 0.4988, 0.3337, 0.6773], ["O", 0.2502, 0.9589, 0.8463], ["O", 0.0985, 0.9531, 0.9014], ["O", 0.5814, 0.2852, 0.9074], ["Ga", 0.717, 0.7169, 0.6804], ["O", 0.9487, 0.8795, 0.8481], ["O", 0.1619, 0.8268, 0.6535], ["O", 0.8555, 0.6705, 0.9642], ["O", 0.9521, 0.0476, 0.7632], ["O", 0.4099, 0.6523, 0.8142], ["O", 0.9759, 0.5169, 0.6546], ["Al", 0.5004, 0.3682, 0.9344], ["O", 0.4155, 0.9327, 0.8029], ["O", 0.8293, 0.1793, 0.6541], ["O", 0.479, 0.486, 0.6529], ["Ga", 0.1699, 0.0027, 0.9416], ["O", 0.6462, 0.6866, 0.8646], ["Al", 0.9843, 0.4884, 0.7257], ["O", 0.1635, 0.7027, 0.8772], ["O", 0.4967, 0.2026, 0.8104], ["O", 0.0266, 0.0192, 0.6532], ["O", 0.356, 0.6731, 0.963], ["O", 0.1534, 0.4809, 0.9196], ["O", 0.6976, 0.1415, 0.7684], ["O", 0.8193, 0.3934, 0.8068], ["Al", 0.142, 0.4934, 0.7861], ["O", 0.8613, 0.3066, 0.7167], ["Al", 0.2901, 0.361, 0.8738], ["Al", 0.6732, 0.2046, 0.732], ["Al", 0.4888, 0.0073, 0.6904], ["O", 0.4839, 0.9732, 0.9635], ["O", 0.1856, 0.3367, 0.6564], ["O", 0.3922, 0.0696, 0.7507], ["O", 0.5916, 0.1182, 0.862], ["O", 0.814, 0.8934, 0.9089], ["Al", 0.6647, 0.2739, 0.7891], ["O", 0.139, 0.5868, 0.8203], ["O", 0.8582, 0.1742, 0.9643], ["O", 0.9732, 0.4679, 0.9649], ["Ga", 0.6497, 0.9748, 0.8557], ["Al", 0.7249, 0.4554, 0.8935], ["O", 0.4928, 0.6945, 0.9185], ["O", 0.3544, 0.8323, 0.7013], ["Al", 0.5413, 0.1004, 0.902], ["O", 0.4057, 0.5891, 0.7062], ["O", 0.6765, 0.8751, 0.962], ["Al", 0.4946, 0.5787, 0.838], ["Ga", 0.7738, 0.0232, 0.7784], ["Al", 0.4388, 0.0237, 0.8367], ["Al", 0.8188, 0.5138, 0.6729], ["O", 0.3416, 0.1783, 0.9593], ["O", 0.148, 0.5774, 0.7062], ["O", 0.3292, 0.5394, 0.8644], ["O", 0.4715, 0.4842, 0.9621], ["O", 0.1587, 0.0487, 0.7112], ["O", 0.6277, 0.0016, 0.9159], ["Ga", 0.4977, 0.8187, 0.7919], ["Al", 0.0605, 0.5387, 0.8964], ["O", 0.9539, 0.696, 0.8185], ["O", 0.6558, 0.8098, 0.6551], ["O", 0.0703, 0.3114, 0.7943], ["O", 0.8805, 0.5583, 0.7108], ["O", 0.3335, 0.1916, 0.655], ["Ga", 0.2019, 0.711, 0.6753], ["Al", 0.295, 0.6709, 0.8468], ["O", 0.3519, 0.3169, 0.706], ["O", 0.3075, 0.6377, 0.6522], ["O", 0.1134, 0.2061, 0.8724], ["O", 0.9901, 0.1437, 0.7005], ["Al", 0.8413, 0.1647, 0.692], ["O", 0.1702, 0.1013, 0.8098], ["Al", 0.9645, 0.9879, 0.8805], ["O", 0.3626, 0.3845, 0.9112], ["Al", 0.7177, 0.5237, 0.7338], ["O", 0.1668, 0.85, 0.9617], ["O", 0.6667, 0.3494, 0.7513], ["O", 0.497, 0.1824, 0.7012], ["Al", 0.9653, 0.2381, 0.8758], ["O", 0.6749, 0.9573, 0.8146], ["O", 0.796, 0.5351, 0.859], ["Al", 0.3585, 0.2467, 0.8081], ["Al", 0.6565, 0.7093, 0.9049], ["Ga", 0.9649, 0.9838, 0.7229], ["O", 0.6682, 0.3702, 0.9627], ["O", 0.0179, 0.0163, 0.9616], ["Al", 0.149, 0.1574, 0.6778], ["O", 0.6507, 0.8266, 0.7667], ["O", 0.9781, 0.405, 0.8668], ["O", 0.5651, 0.5354, 0.7512], ["O", 0.3582, 0.988, 0.9073], ["Al", 0.3373, 0.1563, 0.7264], ["Al", 0.8428, 0.515, 0.9502], ["Al", 0.7983, 0.0299, 0.9333], ["O", 0.1744, 0.3592, 0.9642], ["Al", 0.0972, 0.9097, 0.8214], ["O", 0.656, 0.6289, 0.8126], ["Al", 0.3387, 0.5058, 0.6715], ["Al", 0.0173, 0.3345, 0.9446], ["O", 0.8291, 0.6622, 0.7621], ["Ga", 0.9378, 0.5067, 0.8355], ["O", 0.1342, 0.856, 0.782], ["O", 0.6629, 0.3572, 0.6538], ["O", 0.4428, 0.8527, 0.8554], ["O", 0.8134, 0.811, 0.7135], ["O", 0.659, 0.0612, 0.7075]]}, "structure_after_r2scan": {"lattice_angstrom": [[9.228, 5.328, 0.0], [-9.228, 5.328, 0.0], [0.0, 0.0, 44.417]], "sites_fractional": [["Si", 0.9934, 0.499, 0.6181], ["Si", 0.1652, 0.8318, 0.6173], ["Si", 0.0013, 0.0006, 0.6172], ["Si", 0.1656, 0.331, 0.6177], ["Si", 0.3296, 0.6634, 0.615], ["Si", 0.3298, 0.1665, 0.6172], ["Si", 0.4973, 0.4962, 0.6156], ["Si", 0.6637, 0.8279, 0.6187], ["Si", 0.4995, 0.9993, 0.6166], ["Si", 0.6642, 0.3327, 0.6161], ["Si", 0.8319, 0.6668, 0.6157], ["Si", 0.8324, 0.1662, 0.6181], ["C", 0.163, 0.6642, 0.603], ["C", 0.3315, 0.0001, 0.6035], ["C", 0.1658, 0.1675, 0.6024], ["C", 0.3313, 0.4974, 0.6025], ["C", 0.4986, 0.8308, 0.6033], ["C", 0.4974, 0.3305, 0.6025], ["C", 0.664, 0.6639, 0.6027], ["C", 0.8306, 0.9974, 0.6043], ["C", 0.6667, 0.167, 0.6031], ["C", 0.8302, 0.4992, 0.6022], ["C", 0.9991, 0.8326, 0.603], ["C", 0.0002, 0.334, 0.6043], ["Si", 0.1655, 0.666, 0.5604], ["Si", 0.3327, 0.0002, 0.5607], ["Si", 0.1665, 0.167, 0.5603], ["Si", 0.3326, 0.499, 0.56], ["Si", 0.5002, 0.833, 0.5605], ["Si", 0.4995, 0.3325, 0.56], ["Si", 0.6662, 0.6663, 0.5602], ["Si", 0.8324, 0.9993, 0.5611], ["Si", 0.6669, 0.1669, 0.5605], ["Si", 0.8329, 0.4997, 0.56], ["Si", 1.0, 0.8333, 0.5604], ["Si", 0.0004, 0.3336, 0.561], ["C", 0.1667, 0.5, 0.5462], ["C", 0.3333, 0.8333, 0.5462], ["C", 0.1667, 1.0, 0.5462], ["C", 0.3333, 0.3333, 0.5462], ["C", 0.5, 0.6667, 0.5462], ["C", 0.5, 0.1667, 0.5462], ["C", 0.6667, 0.5, 0.5462], ["C", 0.8333, 0.8333, 0.5462], ["C", 0.6667, 1.0, 0.5462], ["C", 0.8333, 0.3333, 0.5462], ["C", 0.0, 0.6667, 0.5462], ["C", 0.0, 0.1667, 0.5462], ["Si", 0.1667, 0.5, 0.5036], ["Si", 0.3333, 0.8333, 0.5036], ["Si", 0.1667, 1.0, 0.5036], ["Si", 0.3333, 0.3333, 0.5036], ["Si", 0.5, 0.6667, 0.5036], ["Si", 0.5, 0.1667, 0.5036], ["Si", 0.6667, 0.5, 0.5036], ["Si", 0.8333, 0.8333, 0.5036], ["Si", 0.6667, 1.0, 0.5036], ["Si", 0.8333, 0.3333, 0.5036], ["Si", 0.0, 0.6667, 0.5036], ["Si", 0.0, 0.1667, 0.5036], ["C", 0.1667, 0.6667, 0.4894], ["C", 0.3333, 0.0, 0.4894], ["C", 0.1667, 0.1667, 0.4894], ["C", 0.3333, 0.5, 0.4894], ["C", 0.5, 0.8333, 0.4894], ["C", 0.5, 0.3333, 0.4894], ["C", 0.6667, 0.6667, 0.4894], ["C", 0.8333, 0.0, 0.4894], ["C", 0.6667, 0.1667, 0.4894], ["C", 0.8333, 0.5, 0.4894], ["C", 0.0, 0.8333, 0.4894], ["C", 0.0, 0.3333, 0.4894], ["Si", 0.1667, 0.6667, 0.4469], ["Si", 0.3333, 0.0, 0.4469], ["Si", 0.1667, 0.1667, 0.4469], ["Si", 0.3333, 0.5, 0.4469], ["Si", 0.5, 0.8333, 0.4469], ["Si", 0.5, 0.3333, 0.4469], ["Si", 0.6667, 0.6667, 0.4469], ["Si", 0.8333, 0.0, 0.4469], ["Si", 0.6667, 0.1667, 0.4469], ["Si", 0.8333, 0.5, 0.4469], ["Si", 0.0, 0.8333, 0.4469], ["Si", 0.0, 0.3333, 0.4469], ["C", 1.0, 0.5, 0.4329], ["C", 0.1667, 0.8333, 0.4329], ["C", 0.0, 0.0, 0.4329], ["C", 0.1667, 0.3333, 0.4329], ["C", 0.3333, 0.6667, 0.4329], ["C", 0.3333, 0.1667, 0.4329], ["C", 0.5, 0.5, 0.4329], ["C", 0.6667, 0.8333, 0.4329], ["C", 0.5, 1.0, 0.4329], ["C", 0.6667, 0.3333, 0.4329], ["C", 0.8333, 0.6667, 0.4329], ["C", 0.8333, 0.1667, 0.4329], ["Si", 1.0, 0.5, 0.3902], ["Si", 0.1667, 0.8333, 0.3902], ["Si", 0.0, 0.0, 0.3902], ["Si", 0.1667, 0.3333, 0.3902], ["Si", 0.3333, 0.6667, 0.3902], ["Si", 0.3333, 0.1667, 0.3902], ["Si", 0.5, 0.5, 0.3902], ["Si", 0.6667, 0.8333, 0.3902], ["Si", 0.5, 1.0, 0.3902], ["Si", 0.6667, 0.3333, 0.3902], ["Si", 0.8333, 0.6667, 0.3902], ["Si", 0.8333, 0.1667, 0.3902], ["C", 0.1667, 0.6667, 0.376], ["C", 0.3333, 0.0, 0.376], ["C", 0.1667, 0.1667, 0.376], ["C", 0.3333, 0.5, 0.376], ["C", 0.5, 0.8333, 0.376], ["C", 0.5, 0.3333, 0.376], ["C", 0.6667, 0.6667, 0.376], ["C", 0.8333, 0.0, 0.376], ["C", 0.6667, 0.1667, 0.376], ["C", 0.8333, 0.5, 0.376], ["C", 0.0, 0.8333, 0.376], ["C", 0.0, 0.3333, 0.376], ["H", 0.1667, 0.6667, 0.3519], ["H", 0.3333, 0.0, 0.3519], ["H", 0.1667, 0.1667, 0.3519], ["H", 0.3333, 0.5, 0.3519], ["H", 0.5, 0.8333, 0.3519], ["H", 0.5, 0.3333, 0.3519], ["H", 0.6667, 0.6667, 0.3519], ["H", 0.8333, 0.0, 0.3519], ["H", 0.6667, 0.1667, 0.3519], ["H", 0.8333, 0.5, 0.3519], ["H", 0.0, 0.8333, 0.3519], ["H", 0.0, 0.3333, 0.3519], ["Si", 0.9985, 0.495, 0.002], ["Si", 0.1671, 0.8359, 0.9985], ["Si", 0.0037, 0.003, 0.9989], ["Si", 0.1709, 0.3363, 0.0014], ["Si", 0.3369, 0.6676, 0.0002], ["Si", 0.3361, 0.1681, 0.9982], ["Si", 0.4973, 0.4989, 0.9995], ["Si", 0.6704, 0.8397, 0.9997], ["Si", 0.4969, 0.9951, 0.999], ["Si", 0.665, 0.3362, 0.0003], ["Si", 0.8391, 0.671, 0.0003], ["Si", 0.8357, 0.166, 0.0013], ["C", 0.1671, 0.6669, 0.0125], ["C", 0.3342, 0.0017, 0.0134], ["C", 0.1704, 0.1685, 0.0134], ["C", 0.3354, 0.502, 0.015], ["C", 0.5018, 0.8333, 0.0148], ["C", 0.4991, 0.3337, 0.0138], ["C", 0.6674, 0.6683, 0.0121], ["C", 0.8367, 0.0007, 0.0144], ["C", 0.6662, 0.1672, 0.0125], ["C", 0.8337, 0.5003, 0.0149], ["C", 0.0025, 0.8369, 0.0143], ["C", 0.002, 0.332, 0.0155], ["Si", 0.1669, 0.6672, 0.0561], ["Si", 0.3333, 0.0005, 0.056], ["Si", 0.1675, 0.1665, 0.0563], ["Si", 0.334, 0.5005, 0.057], ["Si", 0.5003, 0.8331, 0.0567], ["Si", 0.4992, 0.3328, 0.0565], ["Si", 0.6664, 0.667, 0.0559], ["Si", 0.8341, 0.9996, 0.0567], ["Si", 0.6661, 0.1666, 0.0561], ["Si", 0.8332, 0.4999, 0.057], ["Si", 0.0006, 0.8344, 0.0564], ["Si", 0.0003, 0.3329, 0.0574], ["C", 0.1667, 0.5, 0.0707], ["C", 0.3333, 0.8333, 0.0707], ["C", 0.1667, 1.0, 0.0707], ["C", 0.3333, 0.3333, 0.0707], ["C", 0.5, 0.6667, 0.0707], ["C", 0.5, 0.1667, 0.0707], ["C", 0.6667, 0.5, 0.0707], ["C", 0.8333, 0.8333, 0.0707], ["C", 0.6667, 1.0, 0.0707], ["C", 0.8333, 0.3333, 0.0707], ["C", 0.0, 0.6667, 0.0707], ["C", 0.0, 0.1667, 0.0707], ["Si", 0.1667, 0.5, 0.1134], ["Si", 0.3333, 0.8333, 0.1134], ["Si", 0.1667, 1.0, 0.1134], ["Si", 0.3333, 0.3333, 0.1134], ["Si", 0.5, 0.6667, 0.1134], ["Si", 0.5, 0.1667, 0.1134], ["Si", 0.6667, 0.5, 0.1134], ["Si", 0.8333, 0.8333, 0.1134], ["Si", 0.6667, 1.0, 0.1134], ["Si", 0.8333, 0.3333, 0.1134], ["Si", 0.0, 0.6667, 0.1134], ["Si", 0.0, 0.1667, 0.1134], ["C", 0.1667, 0.6667, 0.1276], ["C", 0.3333, 0.0, 0.1276], ["C", 0.1667, 0.1667, 0.1276], ["C", 0.3333, 0.5, 0.1276], ["C", 0.5, 0.8333, 0.1276], ["C", 0.5, 0.3333, 0.1276], ["C", 0.6667, 0.6667, 0.1276], ["C", 0.8333, 0.0, 0.1276], ["C", 0.6667, 0.1667, 0.1276], ["C", 0.8333, 0.5, 0.1276], ["C", 0.0, 0.8333, 0.1276], ["C", 0.0, 0.3333, 0.1276], ["Si", 0.1667, 0.6667, 0.1701], ["Si", 0.3333, 0.0, 0.1701], ["Si", 0.1667, 0.1667, 0.1701], ["Si", 0.3333, 0.5, 0.1701], ["Si", 0.5, 0.8333, 0.1701], ["Si", 0.5, 0.3333, 0.1701], ["Si", 0.6667, 0.6667, 0.1701], ["Si", 0.8333, 0.0, 0.1701], ["Si", 0.6667, 0.1667, 0.1701], ["Si", 0.8333, 0.5, 0.1701], ["Si", 0.0, 0.8333, 0.1701], ["Si", 0.0, 0.3333, 0.1701], ["C", 1.0, 0.5, 0.1841], ["C", 0.1667, 0.8333, 0.1841], ["C", 0.0, 0.0, 0.1841], ["C", 0.1667, 0.3333, 0.1841], ["C", 0.3333, 0.6667, 0.1841], ["C", 0.3333, 0.1667, 0.1841], ["C", 0.5, 0.5, 0.1841], ["C", 0.6667, 0.8333, 0.1841], ["C", 0.5, 1.0, 0.1841], ["C", 0.6667, 0.3333, 0.1841], ["C", 0.8333, 0.6667, 0.1841], ["C", 0.8333, 0.1667, 0.1841], ["Si", 1.0, 0.5, 0.2267], ["Si", 0.1667, 0.8333, 0.2267], ["Si", 0.0, 0.0, 0.2267], ["Si", 0.1667, 0.3333, 0.2267], ["Si", 0.3333, 0.6667, 0.2267], ["Si", 0.3333, 0.1667, 0.2267], ["Si", 0.5, 0.5, 0.2267], ["Si", 0.6667, 0.8333, 0.2267], ["Si", 0.5, 1.0, 0.2267], ["Si", 0.6667, 0.3333, 0.2267], ["Si", 0.8333, 0.6667, 0.2267], ["Si", 0.8333, 0.1667, 0.2267], ["C", 0.1667, 0.6667, 0.2409], ["C", 0.3333, 0.0, 0.2409], ["C", 0.1667, 0.1667, 0.2409], ["C", 0.3333, 0.5, 0.2409], ["C", 0.5, 0.8333, 0.2409], ["C", 0.5, 0.3333, 0.2409], ["C", 0.6667, 0.6667, 0.2409], ["C", 0.8333, 0.0, 0.2409], ["C", 0.6667, 0.1667, 0.2409], ["C", 0.8333, 0.5, 0.2409], ["C", 0.0, 0.8333, 0.2409], ["C", 0.0, 0.3333, 0.2409], ["H", 0.1667, 0.6667, 0.265], ["H", 0.3333, 0.0, 0.265], ["H", 0.1667, 0.1667, 0.265], ["H", 0.3333, 0.5, 0.265], ["H", 0.5, 0.8333, 0.265], ["H", 0.5, 0.3333, 0.265], ["H", 0.6667, 0.6667, 0.265], ["H", 0.8333, 0.0, 0.265], ["H", 0.6667, 0.1667, 0.265], ["H", 0.8333, 0.5, 0.265], ["H", 0.0, 0.8333, 0.265], ["H", 0.0, 0.3333, 0.265], ["Al", 0.6783, 0.6641, 0.7752], ["O", 0.8457, 0.0492, 0.8647], ["O", 0.3991, 0.3624, 0.8404], ["Al", 0.5065, 0.8344, 0.9427], ["O", 0.6453, 0.5005, 0.6956], ["O", 0.0342, 0.5465, 0.7639], ["O", 0.3694, 0.7807, 0.7595], ["O", 0.5031, 0.997, 0.6523], ["O", 0.2586, 0.5068, 0.7547], ["Al", 0.3316, 0.6702, 0.7278], ["O", 0.9328, 0.1943, 0.9153], ["O", 0.6612, 0.5355, 0.9167], ["Al", 0.1129, 0.1766, 0.7844], ["Al", 0.319, 0.9078, 0.7717], ["Al", 0.9834, 0.666, 0.7807], ["Al", 0.7982, 0.6768, 0.842], ["O", 0.8874, 0.4889, 0.9131], ["O", 0.8246, 0.6592, 0.6533], ["O", 0.3024, 0.2798, 0.7731], ["Al", 0.3378, 0.5122, 0.9371], ["Al", 0.2118, 0.8775, 0.8853], ["Ga", 0.3722, 0.429, 0.7413], ["Al", 0.4977, 0.3275, 0.6772], ["O", 0.2509, 0.9451, 0.8473], ["O", 0.1001, 0.9446, 0.9023], ["O", 0.5778, 0.2716, 0.908], ["Ga", 0.7145, 0.7083, 0.6805], ["O", 0.9485, 0.8655, 0.8493], ["O", 0.1666, 0.8256, 0.654], ["O", 0.8553, 0.6642, 0.9642], ["O", 0.9585, 0.0354, 0.7638], ["O", 0.4122, 0.6402, 0.815], ["O", 0.9696, 0.5042, 0.6544], ["Al", 0.4987, 0.357, 0.9359], ["O", 0.4259, 0.9296, 0.8032], ["O", 0.8369, 0.1772, 0.6542], ["O", 0.4799, 0.4821, 0.6533], ["Ga", 0.1656, 0.9969, 0.9425], ["O", 0.6467, 0.6725, 0.8656], ["Al", 0.0013, 0.4962, 0.7255], ["O", 0.1594, 0.6903, 0.8777], ["O", 0.4975, 0.193, 0.8115], ["O", 0.0252, 0.0145, 0.6528], ["O", 0.3561, 0.6674, 0.9632], ["O", 0.1524, 0.4723, 0.9198], ["O", 0.7112, 0.1303, 0.7714], ["O", 0.8185, 0.3829, 0.8072], ["Al", 0.1372, 0.4793, 0.7861], ["O", 0.9025, 0.3088, 0.7196], ["Al", 0.2917, 0.3503, 0.875], ["Al", 0.7259, 0.2104, 0.7362], ["Al", 0.5141, 0.0158, 0.6902], ["O", 0.4858, 0.9679, 0.9634], ["O", 0.1864, 0.3348, 0.6564], ["O", 0.3789, 0.0638, 0.7523], ["O", 0.5927, 0.1048, 0.8629], ["O", 0.8146, 0.8805, 0.9098], ["Al", 0.6629, 0.259, 0.7904], ["O", 0.1396, 0.5731, 0.8207], ["O", 0.8574, 0.1684, 0.9646], ["O", 0.9698, 0.4614, 0.965], ["Ga", 0.6502, 0.9607, 0.8572], ["Al", 0.7206, 0.4403, 0.8936], ["O", 0.4943, 0.6846, 0.9194], ["O", 0.3867, 0.8405, 0.7025], ["Al", 0.5421, 0.0884, 0.9028], ["O", 0.4042, 0.5754, 0.7067], ["O", 0.6765, 0.8687, 0.9626], ["Al", 0.4957, 0.5663, 0.839], ["Ga", 0.7819, 0.0062, 0.7811], ["Al", 0.4388, 0.0084, 0.838], ["Al", 0.8191, 0.5068, 0.6724], ["O", 0.3406, 0.173, 0.9597], ["O", 0.1624, 0.5999, 0.7068], ["O", 0.3297, 0.5277, 0.865], ["O", 0.4702, 0.4772, 0.9626], ["O", 0.1571, 0.026, 0.7087], ["O", 0.6309, 0.9912, 0.916], ["Ga", 0.5003, 0.8076, 0.7931], ["Al", 0.0572, 0.5265, 0.8967], ["O", 0.9536, 0.6841, 0.8192], ["O", 0.6556, 0.8045, 0.6553], ["O", 0.0582, 0.2961, 0.7945], ["O", 0.8756, 0.5378, 0.7108], ["O", 0.3305, 0.1891, 0.6546], ["Ga", 0.2354, 0.7355, 0.6761], ["Al", 0.2957, 0.657, 0.8471], ["O", 0.3493, 0.2998, 0.7078], ["O", 0.3138, 0.6391, 0.6525], ["O", 0.1153, 0.1957, 0.8733], ["O", 0.0037, 0.1382, 0.701], ["Al", 0.866, 0.1724, 0.6915], ["O", 0.1691, 0.089, 0.8114], ["Al", 0.9632, 0.9747, 0.8814], ["O", 0.3626, 0.3748, 0.9123], ["Al", 0.7167, 0.5072, 0.734], ["O", 0.1662, 0.8465, 0.9621], ["O", 0.6772, 0.3336, 0.7512], ["O", 0.4872, 0.1668, 0.6979], ["Al", 0.967, 0.2263, 0.8765], ["O", 0.6785, 0.9389, 0.8164], ["O", 0.796, 0.522, 0.8596], ["Al", 0.359, 0.2373, 0.8095], ["Al", 0.6568, 0.6973, 0.9059], ["Ga", 0.9701, 0.9733, 0.7227], ["O", 0.6641, 0.3638, 0.963], ["O", 0.0134, 0.0117, 0.9618], ["Al", 0.1532, 0.1479, 0.677], ["O", 0.6533, 0.8134, 0.7676], ["O", 0.977, 0.3919, 0.8673], ["O", 0.565, 0.5183, 0.7519], ["O", 0.3601, 0.9724, 0.9074], ["Al", 0.3371, 0.1299, 0.722], ["Al", 0.8382, 0.5075, 0.9499], ["Al", 0.8011, 0.0198, 0.9344], ["O", 0.1738, 0.3548, 0.9645], ["Al", 0.0981, 0.898, 0.8225], ["O", 0.6574, 0.6169, 0.8133], ["Al", 0.3398, 0.5032, 0.6711], ["Al", 0.0156, 0.3273, 0.945], ["O", 0.8298, 0.6485, 0.7622], ["Ga", 0.938, 0.4941, 0.836], ["O", 0.1375, 0.8441, 0.7836], ["O", 0.6607, 0.3518, 0.6536], ["O", 0.4423, 0.8392, 0.8557], ["O", 0.8134, 0.8049, 0.7132], ["O", 0.6844, 0.0781, 0.7078]]}, "definitions": "The barrier for holes is the channel's valence edge less the insulator's, and that for electrons is the insulator's conduction edge less the channel's. By our own rule, the glass's valence edge passes over one filled level for every 20 anions, which in oxides usually puts it 0.2 to 0.7 eV under the highest, and with nitrogen can put it further. Its conduction edge passes over up to as many empty levels that are spread over fewer than ten atoms.", "run_times": ["r²SCAN and HSE06 on the channel's crystal (8 atoms): 8 s on 16 vCPUs (Intel Xeon).", "melt, quench and vibrations of the glass with PET-MAD, 6 runs (125 atoms): 2,874 to 4,564 s each on 4 vCPUs (AMD EPYC).", "r²SCAN relaxation of the glass in the DFT code, 6 runs (125 atoms): 117 to 201 s each on 16 vCPUs (AMD EPYC).", "levels of the glass in the DFT code, once with HSE06 and twice with dielectric-dependent PBE0, 6 runs (125 atoms): 174 to 413 s each on 16 vCPUs (AMD EPYC, Intel Xeon).", "melt and quench of the insulator on the channel with PET-MAD, 10 runs (295 atoms): 849 to 2,560 s each on 16 vCPUs (AMD EPYC, Intel Xeon).", "r²SCAN relaxation of the stack in the DFT code, 10 runs (391 atoms): 155 to 551 s each on 16 vCPUs (AMD EPYC, Intel Xeon)."]}